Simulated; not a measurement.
{"formula": "Cd3(BO3)(PO4)", "space_group": "Pna2_1", "property": "relaxed structure and formation energy", "method": {"name": "r²SCAN", "program": "dft", "known_error": "On oxides and halides in our tests, it missed measured formation enthalpies by 0.07 eV per atom and volumes by 1% on average. Its competing phases and elements may have used any of our builds. Put on one zero, their energies agreed within 0.13 meV per atom in nine of ten, but about one magnetic run in fifty ended in another state."}, "notes": ["A learned potential took the relaxation's first steps, and DFT finished it. No distortion of lower symmetry was looked for, except any that an order of spins or orbitals brings, so the crystal may be unstable against one.", "The hull is built from a list of measured and predicted phases of these elements, in the same method. Most of those were relaxed by a learned potential and then loosely by DFT, which in a few left the potential's cell as it was.", "A label such as Cd1 counts that element's sites, in the structure's order.", "Our list of phases has no other structure of this formula, so none was compared.", "The gap in r²SCAN is typically 20 to 30% too narrow, by our tests."], "structure": {"cell": {"a": 13.264, "b": 8.858, "c": 5.094}, "sites": [["Cd", "4a", 0.0979, 0.0896, 0], ["Cd", "4a", 0.138, 0.5961, 0.483], ["Cd", "4a", 0.2464, 0.2607, 0.4868], ["B", "4a", 0.2281, 0.9299, 0.4843], ["P", "4a", 0.004, 0.7301, 0.0086], ["O", "4a", 0.0041, 0.1121, 0.3824], ["O", "4a", 0.0102, 0.7455, 0.3118], ["O", "4a", 0.0901, 0.3609, 0.4279], ["O", "4a", 0.099, 0.6456, 0.9172], ["O", "4a", 0.2188, 0.0388, 0.677], ["O", "4a", 0.2201, 0.9672, 0.2215], ["O", "4a", 0.2489, 0.7818, 0.5486]], "relaxed_in": "r²SCAN", "before_relaxation": {"source": "a calculated one from the Materials Project", "space_group": "Pna2_1", "cell": {"a": 13.495, "b": 8.981, "c": 5.169}, "sites": [["Cd", "4a", 0.0976, 0.0893, 0], ["Cd", "4a", 0.1366, 0.5964, 0.484], ["Cd", "4a", 0.2467, 0.2614, 0.4862], ["B", "4a", 0.2269, 0.9307, 0.4844], ["P", "4a", 0.0037, 0.7295, 0.0086], ["O", "4a", 0.0038, 0.1133, 0.383], ["O", "4a", 0.0094, 0.7448, 0.3104], ["O", "4a", 0.0896, 0.3604, 0.4259], ["O", "4a", 0.0981, 0.6445, 0.9197], ["O", "4a", 0.218, 0.0396, 0.6751], ["O", "4a", 0.2196, 0.9672, 0.2226], ["O", "4a", 0.247, 0.7834, 0.5492]]}}, "values": {"formation_energy_eV_per_atom": -1.999, "energy_above_hull_meV_per_atom": 0, "cohesive_energy_eV_per_atom": 4.72, "band_gap_eV": 2.77, "gap_is_direct": false, "least_direct_gap_eV": 2.88, "density_g_per_cm3": 5.45, "volume_Å3_per_atom": 12.47, "magnetic_order": "none", "dimensions_of_bonding": 3, "is_polar": true, "nearest_neighbours_Å": {"B–O": 1.38, "P–O": 1.54, "Cd–O": 2.2}, "neighbours": {"Cd1": "6 O (5 at 2.25 to 2.34 and 1 at 2.66 Å) [CdO₆ octahedron, uneven bonds, angles 70 to 106°]", "Cd2": "7 O (6 at 2.20 to 2.51 and 1 at 2.96 Å)", "Cd3": "8 O (5 at 2.22 to 2.32 and 3 at 2.87 to 2.96 Å) [1 more O at 3.51 Å]", "B": "3 O at 1.38 Å", "P": "4 O (3 at 1.54 and 1 at 1.55 Å)", "O1, O2 and O3": "1 P at 1.54 to 1.55 Å and 2 Cd at 2.20 to 2.32 Å", "O4": "1 P at 1.54 Å and 3 Cd (1 at 2.31, 1 at 2.32 and 1 at 2.96 Å)", "O5 and O6": "1 B at 1.38 Å and 3 Cd at 2.22 to 2.51 Å", "O7": "1 B at 1.38 Å and 4 Cd (2 at 2.23 to 2.24 and 2 at 2.66 to 2.87 Å)"}, "shortest_distances_of_other_pairs_Å": {"Cd–B": 2.94, "Cd–P": 3.23, "Cd–Cd": 3.3}, "lowest_mixture_of_other_formulas": [{"formula": "Cd3(PO4)2", "space_group": "P2_1/c", "share_of_atoms": 0.542, "formation_energy_eV_per_atom": -2.043, "structure_is_by_analogy": true}, {"formula": "Cd3(BO3)2", "space_group": "Pnnm", "share_of_atoms": 0.458, "formation_energy_eV_per_atom": -1.921, "structure_is_from": "the Materials Project"}], "energy_above_that_mixture_meV_per_atom": -12}, "notes_on_the_results": {"notes": ["Through its 6 O, Cd1 shares a face with 1 Cd, edges with 3 Cd, and corners with 3 Cd (Cd–O–Cd 118 to 132°), 3 B and 3 P. Through its 7 O, Cd2 shares faces with 4 Cd, an edge with 1 P, and corners with 3 Cd, 3 B and 2 P. Through its 8 O, Cd3 shares faces with 3 Cd, edges with 3 Cd and 3 B, and corners with 6 Cd and 2 P. Through its 3 O, B shares edges with 3 Cd, and corners with 6 Cd. Through its 4 O, P shares an edge with 1 Cd, and corners with 7 Cd.", "The formation energy is relative to hcp Cd, α-rhombohedral B, black P (measured enthalpies usually start from red P or else from white P, which lies higher) and O₂ molecules.", "The relaxed crystal is itself among the listed phases, one from the Materials Project, and the Materials Project or the COD lists a sample in its space group.", "No moments survive from a start with parallel spins.", "The band gap is indirect, from a point near k = (0, 0.33, 0.4) to Γ. The least direct gap lies at Γ. Here k is in the reciprocal axes of the conventional cell."]}, "run_times": {"relaxation_and_ground_state": ["The learned potential PET-MAD, first guess at the structure, which DFT may not use (48 atoms): 24 s on 4 vCPUs (AMD EPYC).", "r²SCAN single point, 2 runs (48 atoms): 17 s (16 k-points, spin-polarised) and 26 s (60 k-points) on 16 vCPUs (AMD EPYC).", "r²SCAN relaxation (48 atoms, 16 k-points, 5 steps): 19 s on 16 vCPUs (AMD EPYC).", "r²SCAN single point with band energies, 2 runs (48 atoms, 16 k-points): 18 s (bands at 9 k-points) and 40 s (bands at 43 k-points) on 16 vCPUs (AMD EPYC).", "Together these used 34 vCPU-minutes."]}}